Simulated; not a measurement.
{"formula": "Be2TeSe", "space_group": "I-42d", "property": "point defect", "of": {"defect": "Te vacancy"}, "method": {"name": "HSE06 supercell at one k-point, with the atoms held where r²SCAN left them after a search in PBEsol, and corrected for its size", "program": "VASP 6.6.1, with our DFT code for the band gap and the permittivities, and pydefect 0.10.1 for the correction", "known_error": "Seven anion vacancies' levels were 0.5 eV from measured ones on average."}, "notes": ["The remaining notes are on the crystal's structure and ground state.", "The gap in r²SCAN is typically 20 to 30% too narrow, by our tests.", "With spin–orbit coupling a gap in r²SCAN is usually too narrow, so it needn't be nearer the real one than the gap without."], "caution": "Some of these results are doubtful; see the notes after them.", "values": {"host_band_gap_eV": 2.95, "stable_charges": [2, 1, 0, -2], "transition_levels": [{"charges": "+2/+1", "above_valence_band_eV": 1.57, "below_conduction_band_eV": 1.38}, {"charges": "+1/0", "above_valence_band_eV": 1.72, "below_conduction_band_eV": 1.23}, {"charges": "0/-2", "above_valence_band_eV": 2.44, "below_conduction_band_eV": 0.51}]}, "structure": {"cell": {"a": 5.412, "c": 10.811}, "sites": [["Be", "8d", 0.2779, 0.25, 0.125], ["Te", "4a", 0, 0, 0], ["Se", "4b", 0, 0, 0.5]], "relaxed_in": "r²SCAN", "starting_structure": "a calculated one from the Alexandria database"}, "ground_state": {"method": "r²SCAN", "program": "our DFT code", "energy_above_hull_meV_per_atom": 28, "magnetic_order": "none"}, "notes_on_the_results": {"notes": ["Charges from +2 to −4 were calculated, in a supercell of 48 atoms whose images lie 10.1 Å apart. There, at one mean-value k-point, away from Γ, VASP relaxed 20 defect structures with PBEsol, and then, with r²SCAN, the best at each charge that the defect held. A relaxation stops, often at its first step in the second functional, once it is predicted to gain under 4 meV more in the first or 8 meV in the second, and that gain is counted. One that runs out of steps may have up to 50 meV left. The size correction (after Kumagai and Oba) uses a static permittivity of 8.0.", "VASP then ran HSE06 on six of the defect's structures and on the perfect cell, with the atoms held. Those are the states that were stable in r²SCAN or might become so, and the hybrid hasn't tested any other charge. The valence-band top is the perfect cell's highest level, moved by r²SCAN's step from its k-point to the true top, and the gap of 3.0 eV is HSE06's by our DFT code. These values leave out spin–orbit coupling, which narrows the ground state's gap by 0.19 eV.", "As the Fermi level rises through the gap, the defect's charge goes from +2 to +1, then 0, then −2. (+2/+1) lies 1.57 eV above the valence-band top and 1.38 eV below the conduction-band bottom. (+1/0) lies 1.72 eV above the valence-band top and 1.23 eV below the conduction-band bottom. (0/−2) lies 2.44 eV above the valence-band top and 0.51 eV below the conduction-band bottom. It takes more than one electron at once (negative U), and there the charge −1 lies 0.31 eV higher.", "Counting from the valence-band top, the study from r²SCAN's energies, in the same gap, has (+2/+1) at 1.47 eV; (+1/0) at 1.69 eV; (0/−2) at 2.43 eV.", "At a charge of +2, its 4 nearest Be (at first 2.43 Å away) move about 0.5 Å outwards. At a charge of +1, with one unpaired electron and 72% of the atoms' spin on four Be, its 4 nearest Be (at first 2.43 Å away) move about 0.2 Å outwards. At a charge of 0, its 4 nearest Be (at first 2.43 Å away) move about 0.15 Å inwards. At a charge of −2, one Be atom nearby moves 2.7 Å, into the empty site, and then has 3 Be at 2.10 to 2.18 Å.", "At a charge of −2 it has in effect become Be on Te's site beside a vacancy of Be. No barrier to that change was calculated, so a plain vacancy may persist, with other levels. Only the nearest neighbours are listed, so longer bonds may be left out.", "The charge +1 is stable by only 0.07 eV, which is within this method's error, so it may not be stable at all. HSE06 often makes so wide a gap too narrow, by a few tenths of an eV or, in the widest, by over 2 eV, so levels may lie further from one edge or both than is given, and one just inside the true gap may be missed."]}, "run_times": {"this_property": ["Our DFT code, r²SCAN single point (8 atoms, 75 k-points): 6 s on 4 vCPUs (Intel Xeon Platinum 8375C).", "Our DFT code, HSE06 single point with band energies (8 atoms, 75 k-points, bands at 1 k-point): 41 s on 16 vCPUs (AMD EPYC).", "Our DFT code, r²SCAN single point with band energies (8 atoms, 147 k-points, bands at 4 k-points): 9 s on 4 vCPUs (AMD EPYC).", "Our DFT code, r²SCAN DFPT Γ-point phonons, permittivity and Born charges with their ground state (8 atoms, 5×5×5 k-mesh, further k-points of its own for the field's response): 16 s on 16 vCPUs (AMD EPYC).", "pydefect, finite-size charge corrections, 27 runs: 2 to 3 s each on 4 vCPUs (AMD EPYC), summing to 60 s.", "Its runs, timed or not, include those on the perfect crystal, and the semilocal search for the defect's structures."]}}